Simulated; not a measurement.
{"subject": "A step of wet etching: the Si–O bond of Si(OH)₃–OSn(OH)₃, attacked in water by HF with H₃O⁺, with 3 further water molecules", "context": "The cluster is a free molecule that stands for one site of a silicate of Sn, with no lattice to hold it. A metal starts with at most four neighbours here, fewer than it has in many solids, and so may react far more easily than its film. Its levels include its uptake of water, which is taken to be fast, so they aren't like for like with a nonmetal's. It can take up only the case's own few waters, which it shares with any second metal, so it may still have too few. The etchant is met in acidified HF. Clusters and etchants are crossed systematically, so this needn't be a workable etch, and one step's rate isn't a film's etch rate.", "cluster_smiles": "[OH][Sn]([OH])([OH])[O:2][Si:1](O)(O)O", "etchant_smiles": "[FH:3].[OH3+]", "numbered_atoms": "1 is the centre, 2 leaves it, and 3 or an atom like it attacks. Protons on N, O, S and halogens are free to move, so the names are of the starting forms.", "total_charge": 1, "method": {"search": "A learned potential (OrbMol-v2), with a correction for the solvent that we fitted to DFT, searched at random for the complexes, intermediates and saddles, with protons passing directly or by way of the other molecules. It kept only paths on which the named etchant breaks the named bond, though a water may bind the centre too, and which leave the cluster's other bonds whole. So an attack by another of the molecules, on another bond or on a capping group may be faster. It also left out structures with a further bridge to a metal, which can be much lower. Most of that search ran on a quicker network that we taught to copy the potential, which then refined the lowest. A second search tried more of the waters on each metal, and other ways of sharing them and their protons, at the minima and saddles of the likelier paths, and a third did so again at those that then seemed to decide the barrier. DFT converged those that seemed clearly lower, and ωB97M-V chose among them. B3LYP-D4 binds each of a metal's ligands about 10 kJ/mol more weakly than ωB97M-V. That, and its liking for H₃O⁺, were then allowed for in choosing those forms, the paths and the side wells. All structures are closed shells, so no path by way of radicals, or of the solid's own electrons and holes, was searched.", "structures_and_vibrations": "B3LYP-D4 in PySCF, in a C-PCM continuum of water with SMD's radii (but at least 2 Å for metals), then converged the lowest candidates, followed each saddle downhill to both its ends by relaxations in short steps, and gave the vibrations, by differences of its forces. Its basis is def2-SVP on H to F, and def2-TZVP on heavier atoms without the main groups' f functions, with diffuse functions on N, chalcogens and halogens. Every structure, vibration and energy here is from DFT or beyond. ", "energies": "Final energies are single points by PySCF, in the def2-TZVPD basis with density fitting, in SMD's continuum of water at 25 °C, with SMD18's radii for Br and I and at least 2 Å for each metal. Elements past Kr have def2's scalar-relativistic core potentials, and there is no other relativity, no spin–orbit coupling and no counterpoise correction. The second continuum is C-PCM, with 1.2 times the van der Waals radii (1.32 Å for H, and at least 2.4 Å for metals) and no surface tensions. The values in a vacuum are on the same structures. There most ions with two or more negative charges don't bind their last electrons, which only the basis holds in. CCSD(T) is a composite estimate of its basis limit in a vacuum, with ωB97M-V's solvation energy added: Hartree–Fock in quadruple zeta, MP2's correlation extrapolated from triple and quadruple zeta (both by PySCF), and Psi4's DLPNO-CCSD(T) less its local MP2 in triple zeta, with its normal cut-offs, but for a tight one on pairs and looser ones on triples. The bases are jun-cc-pV(n+d)Z for H, B to F and Al to Cl, cc-pwCVnZ for the d block, and aug-cc-pwCVnZ less its highest diffuse shell for the heavier p block, with core potentials from Cu on. The d block's outer cores and the heavier p block's d shells are correlated, and other cores are frozen. On 14 small reactions of ours, the local approximation was 0.014 eV (0.6% of their mean size) from canonical CCSD(T) on average, and at most 0.04 eV (3%), and bound every complex a little too weakly.", "charges_and_bond_orders": "Charges, Wiberg's bond orders (both in intrinsic atomic orbitals) and frontier levels are ωB97M-V's in SMD. Atoms are numbered by their lines in that point's own structure, and angles are in degrees.", "free_energies": "A free energy adds to each method's energy the zero-point and thermal terms of a rigid rotor and harmonic oscillator, with Grimme's free-rotor entropy for soft modes, at 1 mol/L. Each state is the lowest arrangement that was found for it, with no symmetry number or entropy of conformers, so values are for one bond. Changes of conformer and of hydrogen bonds, the moves of protons away from an intermediate's centre or within the reactants' and products' complexes, and a metal's uptake of water are all taken to be fast.", "barriers_and_rates": "The barrier is the largest rise in free energy along the path, from the separate reactants, their complex, or any intermediate that is reached before that rise's top. B3LYP-D4, with estimated thermal terms, judges which minima off the path are so reached. But where such a minimum seemed deep enough to raise the barrier, and its way in lay within about 30 kJ/mol of that top, ωB97M-V at 25 °C settles it for all methods. Every method's barrier is along the path that is lowest by ωB97M-V, which needn't be its own lowest. Rates are Eyring's, with no tunnelling or recrossing. The continuum is that of pure water at 25 °C at every temperature, which is a rough stand-in for a hot or concentrated bath, and its own entropy is counted in the energy. Bringing molecules together costs a gas's entropy here, so a barrier from the separate reactants probably grows too fast with temperature, by roughly 15 kJ/mol in 100 K, and these rates give no reliable activation energy."}, "known_errors": "These calculations missed their check against measurements, in every method. On 31 measured rates of molecules in water, ωB97M-V's barriers are 13 kJ/mol (17%) off on average, which is over a hundredfold in rate. It orders 49 of 53 clearly different pairs of molecules' rates rightly, but its differences are about as far off as the measured ones are large. Against 19 etch rates of Si, Ge and their compounds, each taken as one site's barrier, it's 27 kJ/mol (30%) off, and orders only 16 of 21 clear pairs rightly, so it doesn't predict selectivities. Its 22 activation energies are 30 kJ/mol (51%) too low on average. No molecule tested an oxidation, fluoride's attack on Si, or any bond of Si or Ge but Si–O, and nothing tested HfO₂, ZrO₂, a low-k film or any III–V compound but AlN. For Si–O bonds, ωB97M-V's barriers are 13 kJ/mol (19%) too high on average for four methylsiloxanes with H₃O⁺ and OH⁻, but 30 (30%) too low against six etch rates of silica. In our own tests, three new searches in place of the one, with an earlier and less thorough way of following them up, moved 102 barriers by 4 kJ/mol (6%) on average, 13 of them by over 10, and by at most 26. Converging and vibrating the structures again in a triple-zeta basis on every atom moved 21 smaller cases' barriers by 1.2 kJ/mol (1.4%) on average, and by at most 4. The forces leave out the grid's response. Adding it, on a finer grid, moved 34 structures' free energies by 0.3 kJ/mol on average (0.4% of a typical barrier), and by at most 3.", "separate_reactants": {"about": "The zero of every level is the cluster alone at 1 mol/L, and the etchant together with its waters at 1 mol/L, each in the continuum. That leaves out the coming together of HF and H₃O⁺ from a dilute bath, whose free energy is +21 kJ/mol by ωB97M-V at 1 mol/L, from three waters round each. Its metal has taken up no more water there, so the other levels include any that it then binds.", "cluster": {"centre": "Si2", "centre's_charge": 1.94, "centre's_neighbours": [{"atoms": "Si2–O5", "group": "O(Sn), which leaves", "length_ang": 1.633, "bond_order": 0.76, "charge": -1.03, "hydrogen_bonds_accepted": 0}, {"atoms": "Si2–O1", "group": "OH", "length_ang": 1.639, "bond_order": 0.75, "charge": -0.93, "hydrogen_bonds_accepted": 0, "angle_from_the_leaving_atom": 109}, {"atoms": "Si2–O3", "group": "OH", "length_ang": 1.637, "bond_order": 0.74, "charge": -0.92, "hydrogen_bonds_accepted": 0, "angle_from_the_leaving_atom": 111}, {"atoms": "Si2–O4", "group": "OH", "length_ang": 1.636, "bond_order": 0.74, "charge": -0.92, "hydrogen_bonds_accepted": 0, "angle_from_the_leaving_atom": 112}], "highest_filled_eV": -11.236, "lowest_empty_eV": -0.272}, "etchant_with_its_waters": {"molecules": "HF + H₃O⁺ + 3 H₂O", "highest_filled_eV": -12.274, "imaginary_modes_counted_as_real_per_cm": ["30i"]}}, "mechanism": "associative: the centre takes a new group, and the bond breaks afterwards", "lowest_path_found": [{"point": "the reactants' complex", "molecules": "SiSnH₁₁O₉⁺ + HF + 2 H₂O", "free_energy_at_25_C_kJ_per_mol": {"ωB97M-V": -70.2, "PBE0-D3(BJ)": -56.8, "r²SCAN-D4": -70.6, "LC-ωPBE-D3(BJ)": -63.9, "ωB97M-V in C-PCM": -84.0}, "energy_without_thermal_terms_by_ωB97M-V_kJ_per_mol": -148.7, "centre": "Si6", "centre's_charge": 1.94, "centre's_neighbours": [{"atoms": "Si6–O5", "group": "O(Sn), which leaves", "length_ang": 1.603, "bond_order": 0.81, "charge": -1.04, "hydrogen_bonds_accepted": 0}, {"atoms": "Si6–O7", "group": "OH", "length_ang": 1.644, "bond_order": 0.72, "charge": -0.89, "hydrogen_bonds_accepted": 1, "angle_from_the_leaving_atom": 111}, {"atoms": "Si6–O8", "group": "OH", "length_ang": 1.631, "bond_order": 0.77, "charge": -0.92, "hydrogen_bonds_accepted": 0, "angle_from_the_leaving_atom": 113}, {"atoms": "Si6–O9", "group": "OH", "length_ang": 1.654, "bond_order": 0.69, "charge": -0.88, "hydrogen_bonds_accepted": 1, "angle_from_the_leaving_atom": 105}]}, {"point": "saddle 1", "what": "Between the two ends of its descents, Si6–F10 forms and H19 moves from F10 to O4.", "unstable_mode_per_cm": "148i", "that_mode_mostly_changes": ["Si6–F10", "F10–H19"], "free_energy_at_25_C_kJ_per_mol": {"ωB97M-V": -26.3, "PBE0-D3(BJ)": -7.5, "r²SCAN-D4": -27.2, "LC-ωPBE-D3(BJ)": -17.4, "ωB97M-V in C-PCM": -30.8}, "energy_without_thermal_terms_by_ωB97M-V_kJ_per_mol": -118.9, "centre": "Si6", "centre's_charge": 1.89, "centre's_neighbours": [{"atoms": "Si6–O5", "group": "O(Sn), which leaves", "length_ang": 1.634, "bond_order": 0.74, "charge": -1.03, "hydrogen_bonds_accepted": 0}, {"atoms": "Si6–O7", "group": "OH", "length_ang": 1.686, "bond_order": 0.66, "charge": -0.89, "hydrogen_bonds_accepted": 1, "angle_from_the_leaving_atom": 115}, {"atoms": "Si6–O8", "group": "OH", "length_ang": 1.654, "bond_order": 0.75, "charge": -0.91, "hydrogen_bonds_accepted": 0, "angle_from_the_leaving_atom": 122}, {"atoms": "Si6–O9", "group": "OH", "length_ang": 1.706, "bond_order": 0.61, "charge": -0.9, "hydrogen_bonds_accepted": 1, "angle_from_the_leaving_atom": 95}, {"atoms": "Si6–F10", "group": "F", "length_ang": 2.048, "bond_order": 0.28, "charge": -0.65, "hydrogen_bonds_accepted": 1, "angle_from_the_leaving_atom": 86}], "other_changing_bonds": [{"atoms": "O4–H19", "length_ang": 1.034, "bond_order": 0.64}, {"atoms": "F10–H19", "length_ang": 1.445, "bond_order": 0.19}]}, {"point": "intermediate 1", "what": "an adduct", "molecules": "SiSnH₁₂O₉F⁺ + 2 H₂O", "free_energy_at_25_C_kJ_per_mol": {"ωB97M-V": -39.5, "PBE0-D3(BJ)": -22.1, "r²SCAN-D4": -41.8, "LC-ωPBE-D3(BJ)": -31.8, "ωB97M-V in C-PCM": -45.5}, "energy_without_thermal_terms_by_ωB97M-V_kJ_per_mol": -135.0, "centre": "Si6", "centre's_charge": 1.9, "centre's_neighbours": [{"atoms": "Si6–O5", "group": "O(Sn), which leaves", "length_ang": 1.722, "bond_order": 0.59, "charge": -1.02, "hydrogen_bonds_accepted": 1}, {"atoms": "Si6–O7", "group": "OH", "length_ang": 1.717, "bond_order": 0.61, "charge": -0.84, "hydrogen_bonds_accepted": 2, "angle_from_the_leaving_atom": 91}, {"atoms": "Si6–O8", "group": "OH", "length_ang": 1.673, "bond_order": 0.71, "charge": -0.91, "hydrogen_bonds_accepted": 0, "angle_from_the_leaving_atom": 90}, {"atoms": "Si6–O9", "group": "OH", "length_ang": 1.702, "bond_order": 0.64, "charge": -0.86, "hydrogen_bonds_accepted": 1, "angle_from_the_leaving_atom": 91}, {"atoms": "Si6–F10", "group": "F", "length_ang": 1.744, "bond_order": 0.48, "charge": -0.66, "hydrogen_bonds_accepted": 0, "angle_from_the_leaving_atom": 179}], "imaginary_modes_counted_as_real_per_cm": ["60i"]}, {"point": "saddle 2", "what": "Between the two ends of its descents, H23 moves from O11 to O5 and H29 moves from O14 to O11.", "unstable_mode_per_cm": "469i", "that_mode_mostly_changes": ["O14–H29", "O11–H29"], "free_energy_at_25_C_kJ_per_mol": {"ωB97M-V": -28.5, "PBE0-D3(BJ)": -15.8, "r²SCAN-D4": -38.2, "LC-ωPBE-D3(BJ)": -24.1, "ωB97M-V in C-PCM": -37.4}, "energy_without_thermal_terms_by_ωB97M-V_kJ_per_mol": -118.6, "centre": "Si6", "centre's_charge": 1.9, "centre's_neighbours": [{"atoms": "Si6–O5", "group": "O(Sn), which leaves", "length_ang": 1.728, "bond_order": 0.57, "charge": -1.01, "hydrogen_bonds_accepted": 1}, {"atoms": "Si6–O7", "group": "OH", "length_ang": 1.714, "bond_order": 0.61, "charge": -0.84, "hydrogen_bonds_accepted": 2, "angle_from_the_leaving_atom": 91}, {"atoms": "Si6–O8", "group": "OH", "length_ang": 1.672, "bond_order": 0.71, "charge": -0.92, "hydrogen_bonds_accepted": 0, "angle_from_the_leaving_atom": 90}, {"atoms": "Si6–O9", "group": "OH", "length_ang": 1.7, "bond_order": 0.64, "charge": -0.86, "hydrogen_bonds_accepted": 1, "angle_from_the_leaving_atom": 91}, {"atoms": "Si6–F10", "group": "F", "length_ang": 1.741, "bond_order": 0.48, "charge": -0.66, "hydrogen_bonds_accepted": 0, "angle_from_the_leaving_atom": 179}], "other_changing_bonds": [{"atoms": "O5–H23", "length_ang": 1.535, "bond_order": 0.18}, {"atoms": "O11–H23", "length_ang": 1.037, "bond_order": 0.64}, {"atoms": "O11–H29", "length_ang": 1.135, "bond_order": 0.49}, {"atoms": "O14–H29", "length_ang": 1.308, "bond_order": 0.34}]}, {"point": "intermediate 2", "what": "an adduct", "molecules": "SiSnH₁₂O₉F⁺ + 2 H₂O", "free_energy_at_25_C_kJ_per_mol": {"ωB97M-V": -59.8, "PBE0-D3(BJ)": -41.1, "r²SCAN-D4": -59.3, "LC-ωPBE-D3(BJ)": -50.8, "ωB97M-V in C-PCM": -69.0}, "energy_without_thermal_terms_by_ωB97M-V_kJ_per_mol": -153.6, "centre": "Si6", "centre's_charge": 1.93, "centre's_neighbours": [{"atoms": "Si6–O5", "group": "OH(Sn), which leaves", "length_ang": 1.837, "bond_order": 0.44, "charge": -0.84, "hydrogen_bonds_accepted": 0}, {"atoms": "Si6–O7", "group": "OH", "length_ang": 1.684, "bond_order": 0.66, "charge": -0.86, "hydrogen_bonds_accepted": 1, "angle_from_the_leaving_atom": 87}, {"atoms": "Si6–O8", "group": "OH", "length_ang": 1.659, "bond_order": 0.73, "charge": -0.91, "hydrogen_bonds_accepted": 0, "angle_from_the_leaving_atom": 87}, {"atoms": "Si6–O9", "group": "OH", "length_ang": 1.685, "bond_order": 0.66, "charge": -0.86, "hydrogen_bonds_accepted": 1, "angle_from_the_leaving_atom": 88}, {"atoms": "Si6–F10", "group": "F", "length_ang": 1.702, "bond_order": 0.52, "charge": -0.64, "hydrogen_bonds_accepted": 0, "angle_from_the_leaving_atom": 180}]}, {"point": "saddle 3", "what": "Between the two ends of its descents, Si6–O5 breaks.", "unstable_mode_per_cm": "143i", "that_mode_mostly_changes": ["O5–Si6"], "free_energy_at_25_C_kJ_per_mol": {"ωB97M-V": -44.3, "PBE0-D3(BJ)": -22.5, "r²SCAN-D4": -41.1, "LC-ωPBE-D3(BJ)": -30.4, "ωB97M-V in C-PCM": -42.1}, "energy_without_thermal_terms_by_ωB97M-V_kJ_per_mol": -140.9, "centre": "Si6", "centre's_charge": 1.95, "centre's_neighbours": [{"atoms": "Si6–O5", "group": "OH(Sn), which leaves", "length_ang": 2.26, "bond_order": 0.22, "charge": -0.86, "hydrogen_bonds_accepted": 0}, {"atoms": "Si6–O7", "group": "OH", "length_ang": 1.624, "bond_order": 0.79, "charge": -0.93, "hydrogen_bonds_accepted": 0, "angle_from_the_leaving_atom": 86}, {"atoms": "Si6–O8", "group": "OH", "length_ang": 1.64, "bond_order": 0.75, "charge": -0.91, "hydrogen_bonds_accepted": 0, "angle_from_the_leaving_atom": 83}, {"atoms": "Si6–O9", "group": "OH", "length_ang": 1.679, "bond_order": 0.65, "charge": -0.85, "hydrogen_bonds_accepted": 2, "angle_from_the_leaving_atom": 80}, {"atoms": "Si6–F10", "group": "F", "length_ang": 1.644, "bond_order": 0.56, "charge": -0.62, "hydrogen_bonds_accepted": 0, "angle_from_the_leaving_atom": 176}]}, {"point": "the products' complex", "molecules": "SnH₉O₆⁺ + SiH₃O₃F + 2 H₂O", "free_energy_at_25_C_kJ_per_mol": {"ωB97M-V": -65.2, "PBE0-D3(BJ)": -50.1, "r²SCAN-D4": -64.0, "LC-ωPBE-D3(BJ)": -52.4, "ωB97M-V in C-PCM": -71.1}, "energy_without_thermal_terms_by_ωB97M-V_kJ_per_mol": -152.1, "centre": "Si6", "centre's_charge": 2.0, "centre's_neighbours": [{"atoms": "Si6–O5", "group": "OH(Sn), which leaves", "length_ang": 3.549, "bond_order": 0, "charge": -0.88, "hydrogen_bonds_accepted": 1}, {"atoms": "Si6–O7", "group": "OH", "length_ang": 1.617, "bond_order": 0.79, "charge": -0.94, "hydrogen_bonds_accepted": 0}, {"atoms": "Si6–O8", "group": "OH", "length_ang": 1.612, "bond_order": 0.8, "charge": -0.94, "hydrogen_bonds_accepted": 0}, {"atoms": "Si6–O9", "group": "OH", "length_ang": 1.649, "bond_order": 0.7, "charge": -0.89, "hydrogen_bonds_accepted": 1}, {"atoms": "Si6–F10", "group": "F", "length_ang": 1.602, "bond_order": 0.64, "charge": -0.58, "hydrogen_bonds_accepted": 0}]}], "barrier": {"at_25_C_kJ_per_mol": {"ωB97M-V": 43.9, "PBE0-D3(BJ)": 49.3, "r²SCAN-D4": 43.4, "LC-ωPBE-D3(BJ)": 46.5, "ωB97M-V in C-PCM": 53.2}, "range_over_the_methods_kJ_per_mol": 9.8, "that_range_as_percent_of_ωB97M-V's_barrier": 22, "by_ωB97M-V_it_runs": "from the reactants' complex to saddle 1", "its_parts_by_ωB97M-V_kJ_per_mol": {"energy_in_a_vacuum": 39.4, "the_continuum": -9.7, "zero_point_energy": 7.7, "thermal_enthalpy": -5.0, "minus_T_times_entropy": 11.4}, "the_same_rise_by_the_structures'_B3LYP-D4_kJ_per_mol": 58.7}, "rates": [{"celsius": 25, "barrier_by_ωB97M-V_kJ_per_mol": 43.9, "log10_of_the_rate_per_second_with_1_mol_per_L_of_etchant_with_its_parts_together": {"ωB97M-V": 5.1, "PBE0-D3(BJ)": 4.1, "r²SCAN-D4": 5.2, "LC-ωPBE-D3(BJ)": 4.6, "ωB97M-V in C-PCM": 3.5}}, {"celsius": 80, "barrier_by_ωB97M-V_kJ_per_mol": 45.7, "log10_of_the_rate_per_second_with_1_mol_per_L_of_etchant_with_its_parts_together": {"ωB97M-V": 6.1, "PBE0-D3(BJ)": 5.3, "r²SCAN-D4": 6.2, "LC-ωPBE-D3(BJ)": 5.7, "ωB97M-V in C-PCM": 4.7}}], "net_reaction": {"about": "That bond's reaction with the neutral reagent, between separate molecules in the continuum with no explicit water, each at 1 mol/L but for water, which is pure. Against eight measured equilibria, ωB97M-V's net reactions are 28 kJ/mol (109%) too favourable for the four in which HF replaces a borate's OH, and 6 (47%) off on average for the rest. Against the NBS tables (Wagman et al., J. Phys. Chem. Ref. Data 11, Suppl. 2, 1982), ωB97M-V in SMD hydrates a lone HF 14 kJ/mol (43%) too weakly, and a water 4 kJ/mol (16%) too strongly, which by itself makes the side with HF too high.", "smiles": "F + O[Si](O)(O)[O][Sn]([OH])([OH])[OH] >> O[Si](O)(O)F + [OH][Sn]([OH])([OH])[OH]", "free_energy_at_25_C_kJ_per_mol": {"ωB97M-V": -40.5, "PBE0-D3(BJ)": -38.7, "r²SCAN-D4": -43.3, "LC-ωPBE-D3(BJ)": -37.7, "CCSD(T)": -40.5, "ωB97M-V in C-PCM": -37.1}, "energy_without_thermal_terms_by_ωB97M-V_kJ_per_mol": -19.6}, "other_saddles_or_held_points": {"about": "These are the structures' own B3LYP-D4 energies, with no thermal terms, above the reactants' complex. None is on the paths above.", "list": [{"between": ["the reactants' complex", "intermediate 2"], "is_a_saddle": true, "energy_kJ_per_mol": 69.0, "changing_bonds_ang": ["O–H 1.07", "Si–F 2.20", "F–H 1.34"]}]}, "starts_in_the_search": 9762, "series": ["Si(OH)₃ bound to a metal through O, in which what changes is the group that leaves", "Si(OH)₃–OSn(OH)₃ with each etchant"], "structures_ang": {"the separate cluster": ["O 0.504 0.751 -1.901", "Si 0.842 1.477 -0.471", "O 2.439 1.799 -0.317", "O 0.208 2.984 -0.417", "O 0.300 0.541 0.753", "Sn -0.671 -1.180 0.846", "O -0.505 -1.707 -1.067", "O -2.489 -0.993 1.578", "O 0.161 -2.402 2.144", "H 0.115 -0.151 -1.858", "H 3.061 1.056 -0.338", "H -0.752 3.082 -0.500", "H -1.252 -2.238 -1.394", "H -3.032 -0.382 1.050", "H 1.071 -2.635 1.892"], "the reactants' complex": ["O 1.821 -0.993 -1.426", "Sn 1.445 0.170 0.336", "O 3.212 1.091 0.254", "O 1.915 -1.388 1.579", "O -0.429 -0.493 0.206", "Si -1.854 -0.418 0.936", "O -3.049 -0.052 -0.132", "O -2.244 -1.811 1.688", "O -1.735 0.861 1.978", "F 0.178 -2.619 2.684", "O -1.499 1.207 -2.171", "O -0.013 -0.874 -3.199", "O 0.746 1.817 -0.913", "O 0.841 1.427 2.038", "H -1.938 1.864 -2.733", "H 3.874 0.623 0.789", "H -1.479 -2.251 2.120", "H -3.568 -0.769 -0.528", "H 0.931 -2.080 2.216", "H -2.443 1.066 2.608", "H -0.627 -0.159 -2.904", "H 1.389 2.187 -1.541", "H -2.183 0.864 -1.555", "H -0.547 -1.684 -3.220", "H 2.669 -0.804 -1.865", "H 2.663 -1.217 2.174", "H -0.110 1.642 -1.415", "H 1.084 -0.967 -2.151", "H -0.148 1.396 2.174", "H 1.097 2.364 1.972"], "saddle 1": ["O 1.993 -0.954 -1.438", "Sn 1.401 0.378 0.120", "O 3.138 1.328 0.133", "O 1.942 -1.013 1.680", "O -0.316 -0.583 0.091", "Si -1.596 -0.692 1.101", "O -1.637 0.470 2.322", "O -2.474 -2.086 1.251", "O -2.675 0.100 0.044", "F -0.328 -1.639 2.402", "O -1.540 0.805 -2.262", "O 0.135 -1.212 -3.164", "O 0.707 1.716 -1.407", "O 0.566 1.812 1.561", "H -2.123 1.329 -2.831", "H 3.731 0.979 0.818", "H -2.069 -2.731 1.850", "H -1.300 0.134 3.168", "H 1.052 -1.344 2.089", "H -3.614 0.102 0.273", "H -0.553 -0.555 -2.900", "H -0.213 1.454 -1.775", "H -2.062 0.560 -1.445", "H -0.299 -2.078 -3.115", "H 2.819 -0.715 -1.895", "H 2.515 -0.687 2.396", "H 0.673 2.657 -1.162", "H 1.262 -1.099 -2.157", "H 1.154 2.077 2.291", "H -0.291 1.489 1.965"], "intermediate 1": ["O -1.064 1.258 -1.823", "Sn 0.784 0.950 -0.759", "O 1.566 2.622 -1.482", "O 0.026 2.141 0.908", "O -0.001 -0.676 0.020", "Si -0.320 -1.194 1.631", "O -1.343 0.160 1.894", "O -0.941 -2.633 1.049", "O 1.320 -1.027 2.054", "F -0.652 -1.696 3.267", "O 0.230 -2.407 -2.022", "O -3.006 0.802 -0.219", "O 2.556 0.496 0.415", "O 1.566 -0.248 -2.377", "H 0.751 -3.199 -1.814", "H 2.241 2.439 -2.157", "H -1.249 -3.230 1.746", "H -1.730 0.202 2.783", "H -0.621 1.559 1.415", "H 1.533 -1.191 2.984", "H -2.509 0.519 0.586", "H 2.236 -0.109 1.172", "H 0.014 -1.990 -1.147", "H -3.546 0.038 -0.474", "H -1.168 2.134 -2.233", "H -0.427 2.972 0.682", "H 3.022 1.256 0.805", "H -1.894 1.080 -1.237", "H 1.116 -1.168 -2.398", "H 1.511 0.139 -3.268"], "saddle 2": ["O -1.055 1.273 -1.831", "Sn 0.828 0.920 -0.823", "O 1.590 2.661 -1.427", "O 0.064 2.094 0.874", "O -0.002 -0.695 0.005", "Si -0.332 -1.212 1.621", "O -1.349 0.145 1.870", "O -0.948 -2.651 1.031", "O 1.305 -1.046 2.046", "F -0.675 -1.713 3.253", "O 0.308 -2.280 -1.927", "O -3.006 0.808 -0.230", "O 2.565 0.455 0.402", "O 1.538 -0.255 -2.381", "H 0.884 -3.037 -1.725", "H 2.133 2.546 -2.224", "H -1.257 -3.253 1.723", "H -1.734 0.199 2.759", "H -0.594 1.523 1.374", "H 1.516 -1.208 2.977", "H -2.511 0.516 0.573", "H 2.228 -0.139 1.159", "H 0.057 -1.828 -1.028", "H -3.546 0.046 -0.494", "H -1.156 2.161 -2.216", "H -0.378 2.929 0.642", "H 3.027 1.216 0.796", "H -1.878 1.094 -1.241", "H 0.943 -1.417 -2.301", "H 1.436 0.148 -3.259"], "intermediate 2": ["O -1.288 1.460 -1.522", "Sn 0.680 1.189 -0.711", "O 1.316 2.985 -1.309", "O -0.151 2.274 0.972", "O -0.104 -0.477 0.292", "Si -0.214 -1.069 2.028", "O -1.074 0.337 2.373", "O -0.951 -2.424 1.417", "O 1.464 -0.957 2.117", "F -0.330 -1.610 3.638", "O -0.284 -2.145 -1.828", "O -2.533 -0.659 -2.214", "O 2.436 0.799 0.504", "O 1.351 -0.034 -2.167", "H 0.041 -3.057 -1.866", "H 1.942 2.902 -2.047", "H -1.187 -3.087 2.082", "H -1.297 0.461 3.308", "H 0.487 2.820 1.463", "H 1.849 -1.148 2.986", "H -3.223 -0.886 -1.571", "H 2.205 0.115 1.219", "H -0.233 -1.220 -0.357", "H -1.839 -1.355 -2.114", "H -1.809 0.615 -1.804", "H -0.577 1.631 1.632", "H 2.820 1.576 0.948", "H -1.333 2.097 -2.256", "H 0.425 -1.559 -2.192", "H 1.409 0.428 -3.019"], "saddle 3": ["O -0.127 -2.574 1.021", "Sn -0.742 -1.045 -0.431", "O -2.583 -0.862 0.373", "O 1.318 -1.006 -1.129", "O -0.186 0.364 0.945", "Si -1.060 2.429 1.225", "O -2.504 1.687 1.205", "O -0.119 2.412 2.568", "O -0.309 2.642 -0.261", "F -1.590 3.975 1.408", "O 2.508 -2.659 0.669", "O 2.165 1.456 -1.031", "O -1.237 -2.389 -1.820", "O -0.947 0.613 -1.863", "H 3.078 -2.280 1.358", "H -3.291 -1.121 -0.238", "H 0.237 1.557 2.848", "H -2.594 0.733 0.943", "H 1.922 -1.565 -0.575", "H -0.375 3.542 -0.621", "H 2.411 1.829 -1.892", "H 0.781 0.413 1.012", "H 2.947 -3.479 0.387", "H 1.366 1.955 -0.752", "H -0.565 -3.436 0.910", "H 1.703 -0.064 -1.136", "H -0.496 -2.555 -2.425", "H 0.859 -2.747 1.021", "H -0.762 1.485 -1.413", "H -1.811 0.688 -2.305"], "the products' complex": ["O 0.098 -2.745 0.911", "Sn -0.409 -0.936 -0.253", "O -2.260 -0.726 0.530", "O 1.642 -1.098 -1.071", "O 0.355 0.116 1.295", "Si -2.135 2.645 1.339", "O -3.142 1.445 1.743", "O -0.622 2.489 1.875", "O -2.045 2.833 -0.296", "F -2.737 3.982 1.985", "O 2.770 -2.676 0.827", "O 2.080 1.441 -1.847", "O -1.044 -2.069 -1.774", "O -0.531 0.885 -1.476", "H 3.233 -2.318 1.602", "H -2.937 -1.096 -0.059", "H -0.181 1.605 1.684", "H -2.892 0.566 1.328", "H 2.263 -1.567 -0.457", "H -2.866 2.922 -0.807", "H 2.434 1.634 -2.731", "H 1.325 0.139 1.264", "H 3.268 -3.470 0.569", "H 2.497 2.087 -1.253", "H -0.252 -3.571 0.532", "H 2.034 -0.220 -1.322", "H -0.308 -2.321 -2.353", "H 1.087 -2.868 1.001", "H 0.363 1.271 -1.680", "H -1.085 1.621 -1.103"]}, "run_times": ["search by a learned potential (OrbMol-v2) plus a model of solvation (30 atoms): 593 s on 32 vCPUs (AMD EPYC).", "convergence of saddles, with the descents to their ends, by B3LYP-D4 in C-PCM water, in PySCF, 4 runs (30 atoms): 641 to 1,124 s each on 16 vCPUs (AMD EPYC, Intel Xeon).", "relaxation of the lowest candidates by B3LYP-D4 in C-PCM water, in PySCF, 5 runs (30 atoms): 59 to 652 s each on 16 vCPUs (AMD EPYC, Intel Xeon).", "search by a learned potential (OrbMol-v2) plus a model of solvation, 5 runs (15 to 30 atoms): 173 to 1,251 s each on 16 vCPUs (AMD EPYC, Intel Xeon).", "vibrations by B3LYP-D4 in C-PCM water, in PySCF, 7 runs (30 atoms): 826 to 1,104 s each on 32 vCPUs (AMD EPYC, Intel Xeon).", "def2-TZVPD single points in PySCF, in four functionals in SMD water, and in ωB97M-V also in C-PCM and a vacuum, 8 runs (30 atoms): 621 to 949 s each on 8 vCPUs (AMD EPYC, Intel Xeon).", "relaxation of the lowest candidates by B3LYP-D4 in C-PCM water, in PySCF (15 atoms): 231 s on 8 vCPUs (AMD EPYC).", "vibrations by B3LYP-D4 in C-PCM water, in PySCF (15 atoms): 227 s on 16 vCPUs (AMD EPYC).", "relaxation of the lowest candidates by B3LYP-D4 in C-PCM water, in PySCF, 8 runs (2 to 15 atoms): 12 to 165 s each on 4 vCPUs (AMD EPYC, Intel Xeon).", "vibrations by B3LYP-D4 in C-PCM water, in PySCF, 4 runs (2 to 15 atoms): 7 to 311 s each on 4 vCPUs (AMD EPYC, Intel Xeon).", "search by a learned potential (OrbMol-v2) plus a model of solvation, 3 runs (2 to 9 atoms): 11 to 143 s each on 4 vCPUs (AMD EPYC).", "def2-TZVPD single points in PySCF, in four functionals in SMD water, and in ωB97M-V also in C-PCM and a vacuum, 5 runs (2 to 15 atoms): 11 to 347 s each on 4 vCPUs (AMD EPYC)."]}